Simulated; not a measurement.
{"formula": "Pt2PdIn", "space_group": "I-4m2", "property": "electric field gradients and quadrupole couplings", "method": {"name": "r²SCAN", "program": "our DFT code", "known_error": "These runs use's own PAW data, which differ from the ground state's."}, "notes": ["The gradients are for atoms at rest. Vzz is the tensor's principal value of largest size. A coupling is the size of eQVzz/h, for the isotope's tabulated quadrupole moment Q (Stone, IAEA, INDC(NDS)-0833, 2021). A site's number counts its element's sites in the structure's order.", "Spin–orbit coupling is left out, which can move the gradients at and beside Pt and In. In our tests it moved some heavy elements' by next to nothing, and Bi's in Bi₂Se₃ by over half."], "caution": "Some of these results are doubtful; see the notes after them.", "structure": {"cell": {"a": 4.13, "c": 7.603}, "sites": [["Pt", "2a", 0, 0, 0], ["Pt", "2c", 0, 0.5, 0.25], ["Pd", "2b", 0, 0, 0.5], ["In", "2d", 0, 0.5, 0.75]], "relaxed_in": "r²SCAN", "starting_structure": "a calculated one from the Alexandria database"}, "values": {"sites": {"Pt1": {"Vzz_1e21_V_per_m2": 7.4, "asymmetry": 0.0, "Vzz_axis": "along c"}, "Pt2": {"Vzz_1e21_V_per_m2": -6.91, "asymmetry": 0.0, "Vzz_axis": "along c"}, "Pd": {"Vzz_1e21_V_per_m2": 4.89, "asymmetry": 0.0, "isotope": "105Pd", "quadrupole_coupling_size_MHz": 78.1, "highest_NQR_line_MHz": 23.4}, "In": {"Vzz_1e21_V_per_m2": -0.9, "asymmetry": 0.0, "isotope": "115In", "quadrupole_coupling_size_MHz": 16.8, "highest_NQR_line_MHz": 2.81}}}, "ground_state": {"method": "r²SCAN", "program": "our DFT code", "energy_above_hull_meV_per_atom": 42, "magnetic_order": "none"}, "notes_on_the_results": {"notes": ["By Löwdin's projections in our DFT code, Pt1's d orbitals hold 9.11 electrons, and dxy + dx²−y² − (dxz + dyz)/2 − dz² is +0.03, with z along the axis of Vzz; Pt2's d orbitals hold 9.10 electrons, and dxy + dx²−y² − (dxz + dyz)/2 − dz² is −0.01, with z along the axis of Vzz. These counts move charge from anions to cations, so they compare only between sites with like neighbours, and to about 0.03 electron. A positive imbalance makes Vzz more positive, but uneven p orbitals, which aren't counted, often outweigh it.", "The gradient at Pt1, Pt2 and Pd is what is left of large parts that cancel. In our repeats of gradients over 0.3 × 10²¹ V/m² that passed our other checks, our DFT code's and VASP's sizes differed by over a quarter at 3 of 36 sites of Pd.", "At Pd and In, a coarser mesh of k-points may change the gradient by up to a quarter, or by 0.04 × 10²¹ V/m² where it is small.", "We haven't compared a gradient at Pt1 and Pt2 with measurement, so the known error doesn't cover it.", "The remaining notes are on the crystal's structure and ground state.", "Another structure of this formula, one from Alexandria in space group P4/mmm, lies 37 meV per atom below the crystal."]}, "run_times": {"this_property": ["Our DFT code, r²SCAN single point with electric field gradients (4 atoms, 16,000 k-points): 72 s on 4 vCPUs (Intel Xeon).", "Our DFT code, r²SCAN single point with electric field gradients on a coarser k-mesh as a check (4 atoms, 6,400 k-points): 40 s on 4 vCPUs (Intel Xeon).", "Our DFT code, r²SCAN single point (4 atoms, 3,456 k-points): 43 s on 4 vCPUs (Intel Xeon).", "Together these used 10 vCPU-minutes."]}}